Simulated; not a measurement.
{"formula": "Sc4PtAu3", "space_group": "Pmmm", "property": "electric field gradients and quadrupole couplings", "method": {"name": "r²SCAN", "program": "dft", "known_error": "These runs use's own PAW data, which differ from the ground state's."}, "notes": ["The gradients are for atoms at rest. Vzz is the tensor's principal value of largest size. A coupling is the size of eQVzz/h, for the isotope's tabulated quadrupole moment Q (Stone, IAEA, INDC(NDS)-0833, 2021). A site's number counts its element's sites in the structure's order.", "Spin–orbit coupling is left out, which can move the gradients at and beside Pt and Au. In our tests it moved some heavy elements' by next to nothing, and Bi's in Bi₂Se₃ by over half.", "We haven't compared a gradient at Pt with measurement, so the known error doesn't cover it."], "caution": "Some of these results are doubtful; see the notes after them.", "structure": {"cell": {"a": 3.361, "b": 4.753, "c": 9.491}, "sites": [["Sc", "1a", 0, 0, 0], ["Sc", "1c", 0, 0, 0.5], ["Sc", "2r", 0, 0.5, 0.241], ["Pt", "1f", 0.5, 0.5, 0], ["Au", "1h", 0.5, 0.5, 0.5], ["Au", "2s", 0.5, 0, 0.252]], "relaxed_in": "r²SCAN", "starting_structure": "a calculated one from the Alexandria database"}, "values": {"sites": {"Sc1": {"Vzz_1e21_V_per_m2": 0.97, "asymmetry": 0.88, "isotope": "45Sc", "quadrupole_coupling_size_MHz": 5.15, "highest_NQR_line_MHz": 1.01}, "Sc2": {"Vzz_1e21_V_per_m2": 0.29, "asymmetry": 0.53, "isotope": "45Sc", "quadrupole_coupling_size_MHz": 1.56, "highest_NQR_line_MHz": 0.325}, "Sc3": {"Vzz_1e21_V_per_m2": -0.35, "asymmetry": 0.96, "isotope": "45Sc", "quadrupole_coupling_size_MHz": 1.88, "highest_NQR_line_MHz": 0.363}, "Pt": {"Vzz_1e21_V_per_m2": -3.25, "asymmetry": 0.54}, "Au1": {"Vzz_1e21_V_per_m2": -1.45, "asymmetry": 0.34, "Vzz_axis": "along c", "isotope": "197Au", "quadrupole_coupling_size_MHz": 19.1, "highest_NQR_line_MHz": 9.74}, "Au2": {"Vzz_1e21_V_per_m2": -0.63, "asymmetry": 0.22, "Vzz_axis": "along a", "isotope": "197Au", "quadrupole_coupling_size_MHz": 8.34, "highest_NQR_line_MHz": 4.21}}}, "ground_state": {"method": "r²SCAN", "program": "dft", "energy_above_hull_meV_per_atom": 10, "magnetic_order": "none"}, "notes_on_the_results": {"notes": ["At Au1, a coarser mesh of k-points changes the gradient by 17%.", "At Au2, a coarser mesh of k-points changes the gradient by 21%.", "By Löwdin's projections in the DFT code, Au1's d orbitals hold 9.61 electrons, and dxy + dx²−y² − (dxz + dyz)/2 − dz² is −0.01, with z along the axis of Vzz; Au2's d orbitals hold 9.60 electrons, and dxy + dx²−y² − (dxz + dyz)/2 − dz² is 0.00, with z along the axis of Vzz. These counts move charge from anions to cations, so they compare only between sites with like neighbours, and to about 0.03 electron. A positive imbalance makes Vzz more positive, but uneven p orbitals, which aren't counted, often outweigh it.", "The gradient at Pt is what is left of large parts that cancel.", "The gradient at Au1 and Au2 is less sure than the known error says. Those of linear gold(I) were 11 to 38% too small, and those of square-planar gold(III) up to 1.9 mm/s off, most of all where the measured one is near zero.", "At Sc1, Sc2, Sc3 and Pt, a coarser mesh of k-points may change the gradient by up to a quarter, or by 0.04 × 10²¹ V/m² where it is small.", "Where the asymmetry is near 1, Vzz's sign and axis say little.", "The remaining notes are on the crystal's structure and ground state.", "Another structure of this formula, one built by analogy with a form of Ba₄PtAu₃, in space group Pmm2, lies 5 meV per atom below the crystal."]}, "run_times": {"this_property": ["r²SCAN single point with electric field gradients (8 atoms, 2,448 k-points): 3.4 min on 4 vCPUs (Intel Xeon).", "r²SCAN single point with electric field gradients on a coarser k-mesh as a check (8 atoms, 1,200 k-points): 1.8 min on 4 vCPUs (Intel Xeon).", "r²SCAN single point (8 atoms, 576 k-points): 32 s on 4 vCPUs (AMD EPYC).", "Together these used 23 vCPU-minutes."]}}